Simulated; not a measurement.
{"formula": "La2ScGaO6", "space_group": "P2_1/c", "property": "lattice thermal conductivity", "of": {"temperature_K": 300}, "method": {"name": "the phonons' Boltzmann equation with three-phonon, four-phonon and isotope scattering, and wave-like tunnelling between branches, on forces from r²SCAN", "program": "The DFT code, phono3py 4.13 and FourPhonon 1.3, with our own scripts for the force constants", "known_error": "In our test of r²SCAN near 300 K on 44 crystals that are bonded in three dimensions, it lay typically 13% above single crystals' measured values and 50% above polycrystals', and one in ten was off by a factor of 2."}, "notes": ["The crystal is taken as perfectly ordered, and any mixing of its elements on one kind of site, as in a solid solution, would usually lower the conductivity, and greatly if their masses differ widely.", "The conductivity is a mean over directions, for the perfect lattice as it is at 0 K, whether or not that survives to this temperature.", "The force constants were fitted to the forces in 70 randomly displaced supercells, with Born charges found by perturbation theory with r²SCAN.", "The strongest bonds set the cubic forces' share, which says little of a loosely held atom.", "The carriers' medians are weighted by the heat that each mode carries, and that of the free path needn't be the product of the other two. These medians follow whichever modes still carry the heat, so more scattering can raise them.", "Branches are counted from the lowest at each wavevector.", "The phonons' mesh has 315 wavevectors, and a listed mode's share of the heat is that of all its equivalent wavevectors together. The modes nearest Γ also stand for the longer waves that the mesh misses, so their shares, and those of the lowest frequencies, depend on the mesh.", "Tunnelling between branches is in the conductivity, and is left out of the shares of the heat and of the medians.", "Wavevectors q are in the reciprocal axes of the conventional cell.", "The remaining notes are on the crystal's structure and ground state.", "The gap in r²SCAN is typically 20 to 30% too narrow, by our tests."], "values": {"conductivity_W_per_m_K": 4.7, "conductivity_by_axis_W_per_m_K": {"a": 5.2, "b": 4.0, "c": 5.1}, "principal_conductivities_W_per_m_K": [4.0, 4.8, 5.3], "isotopically_pure_conductivity_W_per_m_K": 4.7, "conductivity_in_100_nm_grains_W_per_m_K": 3.0, "conductivity_by_axis_within_one_100_nm_grain_W_per_m_K": {"a": 3.2, "b": 2.7, "c": 3.1}, "frequency_below_which_heat_is_carried_in_100_nm_grains_cm-1": {"50%": 69, "90%": 263}, "percent_of_heat_by_the_lowest_three_branches_in_100_nm_grains": 64, "lattice_thermal_diffusivity_mm2_per_s": 1.8, "isochoric_heat_capacity_MJ_per_m3_K": 2.67, "heat_carriers": {"median_free_path_nm": 62, "median_speed_km_per_s": 3.2, "median_lifetime_ps": 18, "percent_of_heat_capacity_that_carries_half_the_heat": 0.33}, "frequency_below_which_heat_is_carried_cm-1": {"50%": 54, "90%": 184}, "percent_of_heat_by_frequency_cm-1": {"0 to 50": 38, "50 to 100": 44, "100 to 150": 6, "150 to 200": 3, "200 to 250": 2, "250 to 300": 2, "over 300": 5}, "percent_of_heat_by_branch": {"1": 23, "2": 31, "3": 24, "4": 1, "5": 3, "6": 1, "7 to 60": 17}, "modes_that_carry_the_most_heat": [{"branch": 3, "at": "q = (1/9, 0, −1/5)", "equivalent_wavevectors": 2, "frequency_cm-1": 52, "speed_km_per_s": 6.5, "lifetime_ps": 38, "percent_of_heat": 6.5}, {"branch": 3, "at": "q = (1/9, 0, 0)", "equivalent_wavevectors": 2, "frequency_cm-1": 54, "speed_km_per_s": 6.3, "lifetime_ps": 31, "percent_of_heat": 5.3}, {"branch": 2, "at": "q = (0, 1/7, 0)", "equivalent_wavevectors": 2, "frequency_cm-1": 33, "speed_km_per_s": 3.8, "lifetime_ps": 52, "percent_of_heat": 3.7}, {"branch": 3, "at": "q = (0, 0, 1/5)", "equivalent_wavevectors": 2, "frequency_cm-1": 54, "speed_km_per_s": 6.2, "lifetime_ps": 22, "percent_of_heat": 3.7}, {"branch": 2, "at": "q = (1/9, 0, −1/5)", "equivalent_wavevectors": 2, "frequency_cm-1": 28, "speed_km_per_s": 3.6, "lifetime_ps": 67, "percent_of_heat": 3.5}, {"branch": 2, "at": "q = (1/9, 1/7, −1/5)", "equivalent_wavevectors": 4, "frequency_cm-1": 42, "speed_km_per_s": 3.4, "lifetime_ps": 32, "percent_of_heat": 3.0}, {"branch": 1, "at": "q = (0, 0, 1/5)", "equivalent_wavevectors": 2, "frequency_cm-1": 31, "speed_km_per_s": 3.6, "lifetime_ps": 49, "percent_of_heat": 2.7}, {"branch": 2, "at": "q = (0, 0, 1/5)", "equivalent_wavevectors": 2, "frequency_cm-1": 32, "speed_km_per_s": 3.6, "lifetime_ps": 42, "percent_of_heat": 2.4}], "heat_capacity_weighted_anharmonic_linewidth_percent_of_frequency": 2.8, "cubic_forces_at_classical_thermal_displacements_percent_of_harmonic": 14, "four_phonon_percent_of_heat_carrying_phonons_scattering": 5, "tunnelling_percent_of_conductivity": 10}, "structure": {"cell": {"a": 5.601, "b": 5.644, "c": 9.705, "beta": 125.02}, "sites": [["La", "4e", 0.2592, 0.0345, 0.7507], ["Sc", "2a", 0, 0, 0], ["Ga", "2d", 0.5, 0, 0.5], ["O", "4e", 0.1731, 0.0193, 0.2559], ["O", "4e", 0.2643, 0.7078, 0.0441], ["O", "4e", 0.3374, 0.2181, 0.0444]], "relaxed_in": "r²SCAN", "starting_structure": "a calculated one from the Alexandria database"}, "ground_state": {"method": "r²SCAN", "program": "dft", "energy_above_hull_meV_per_atom": 9, "magnetic_order": "none"}, "notes_on_the_results": {"notes": ["The direction of the lowest principal value lies along b.", "The conductivity would be 5% higher without four-phonon scattering, and unchanged in the relaxation-time approximation.", "Our own correction for the longest sound waves, which phono3py's mesh samples poorly, gives 19% of the conductivity.", "The grains' walls are taken to scatter every phonon. The conductivity in grains includes 0.49 W/(m K) of tunnelling, which was calculated again with the walls' scattering added to the modes' widths. The values by axis within one grain include tunnelling.", "Tunnelling isn't calculated again for the mean values without four-phonon scattering and with one isotope of each element, but is held at 0.49 W/(m K).", "By the fitted force constants, the lowest optical mode at Γ is 88 cm⁻¹, with 92% of its kinetic energy on La; and the lowest mode of the waves that double the cell, at q = (0, 0, 1/2), is 68 cm⁻¹, moving the atoms mostly along b, with 76% of its kinetic energy on La and 11% on O. A mode can be low because its atoms are heavy, so these shares needn't show which atom is held most loosely.", "A separate calculation of its harmonic spectrum, by frozen waves, found no imaginary mode at its own wavevectors."]}, "run_times": {"this_property": ["Drawing of randomly displaced supercells: 2 s on 4 vCPUs (AMD EPYC).", "r²SCAN single point, 74 runs: from 7 s (80 atoms, 4 k-points) to 35 s (100 atoms, 2×2×2 k-mesh) on 16 vCPUs, summing to 20 min.", "r²SCAN DFPT permittivity and Born charges with their ground state (20 atoms, 36 k-points, further k-points of its own for the field's response): 19 s on 16 vCPUs (AMD EPYC).", "phono3py and FourPhonon, phonon Boltzmann transport with three-phonon scattering and randomly sampled four-phonon processes, after a fit of force constants to given forces (20 atoms, 315 three-phonon q-points): 5.8 min on 16 vCPUs (Intel Xeon).", "Together these used 6.9 vCPU-hours."]}}